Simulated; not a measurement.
{"step": "Hf(cyclo[C(CH2)CHCHCHCH])* → Hf* + cyclo[C(CH2)CHCHCHCH]*", "face": "HfN(100)", "about": "Part of a network of reactions for the thermal atomic layer deposition of HfN on itself. The slab was cut from the crystal at rev-vdW-DF2's lattice (a = 4.529 Å), and is 6.9 Å thick, with its lowest 50% of atoms held and Hf and N outermost. In rev-vdW-DF2 it had the lowest surface energy of 6 endings with the film's own formula, of 6 low-index faces that aren't polar, each in its smallest cell. In rev-vdW-DF2's tests of this slab with Cl, CO and an adatom, a finer k-mesh than the energies' moved an energy of adsorption by up to 0.02 eV (1.1%), a wider cell (where the site was the same) by 0.01 eV (0.6%), and more held layers by 0.07 eV (3.0%), where the percentages are of those energies' mean size. Its low work function can bring the program's warning of density in the vacuum, but 7.5 Å more vacuum moved the energies of NH₃, NH₂ and Br by at most 0.001 eV (0.1% of their binding). Vibrations are taken on a rigid slab, so by the reduced mass the stretch of a bond to one of its N, other than H's, can be a quarter or more too low.", "method": "Plane-wave PAW DFT in our DFT code. rev-vdW-DF2 made the structures and vibrations, from starts that learned potentials proposed, and r²SCAN+rVV10, optB88-vdW and RPBE are single points on those structures. optB88-vdW is close kin to rev-vdW-DF2, so their agreement shows little, and RPBE has no dispersion, so it binds large fragments too weakly. A star marks what is adsorbed. Each fragment is alone in its cell on a clean face, where a film that grows is crowded and rough. Energies are electronic, with no zero-point energy unless they say so. The slab is Hf40N40, with its lowest 40 atoms held, in a cell of 1.03 nm² by 25 Å, with a dipole correction. Its k-mesh is 2×2 shifted for structures and 3×3 for energies, which are extrapolated from a Gaussian smearing of 0.2 eV. Each energy had a search for lower electronic states. rev-vdW-DF2's also tested for a magnet, and the other methods have spin only where it found one. Wavenumbers are with the slab held still, so by the reduced mass the stretch of a bond to one of its atoms is too low, by up to about half where that atom is much the lighter. Reactants and products are each at their lowest found, and apart, from runs that aren't among those timed here. Atoms count as bonded within 1.22 times the sum of their covalent radii plus 0.1 Å, and hollows of different stacking aren't told apart.", "search": "The learned potential PET-MAD began 32 scans, and refined the lowest. Another learned potential climbed from 32 copies of the lowest tops. DFT tried 1 of the lowest paths, and a lower one may exist. Moves between sites and conformers are taken to be faster than the step. One calculator jumped between all these structures, which is the likely cause of any warning on its trajectory's energy.", "known_errors": ["Against 15 barriers of small molecules on Ru, Rh, Ir and NiAl, derived from measurements (three are those of functionals that match molecular beams, one of them RPBE), the mean absolute error was 0.41 eV (46% of the mean size) in rev-vdW-DF2, 0.50 (55%) in r²SCAN+rVV10, 0.35 (39%) in optB88-vdW and 0.16 (18%) in RPBE. On average rev-vdW-DF2 put the 7 from the gas 0.56 eV (77%) too low, the 5 splittings on the surface 0.29 eV (31%) too low and the 3 recombinations 0.28 eV (22%) too high. In rev-vdW-DF2, 29 differences between them of over 0.2 eV (0.87 on average) were 58% off, and 86% had the right sign. So rev-vdW-DF2 missed our pass mark (0.2 eV and 25%, with differences under 50% off and 85% right in sign). RPBE met it. Trends between faces are barely tested. No measured case had a halogen, a precursor or a large ligand, or was on Mo or a silicide.", "In all 26 whole reactions that were checked against tabulated enthalpies (of metal halides, carbonyls and RuO₄), all four methods put the way from the gaseous precursor to the film too far uphill, by a mean 1.6 to 1.9 eV a molecule (47% to 57% of the mean size). Their spread doesn't show this error, and how it's shared among the steps is unknown.", "A random 162 steps were searched again on PET-MAD alone, about three times as hard and from another seed. In rev-vdW-DF2 its top was over 0.1 eV lower (about 14% of a typical barrier) in 24, and that much higher in 11. Only 10 of the lower ones were converged saddles that lead to the products, and those were at most 0.5 eV lower.", "As a test of the program alone, VASP made r²SCAN+rVV10 single points on the same structures for 1099 steps of smaller fragments without spin. Its barriers differed from our DFT code's by a mean 0.004 eV (0.6% of their mean size), and by at most 0.03."], "outcome": "The top is a saddle that was converged on DFT's forces, with a negative curvature along its mode. DFT relaxations from its two sides gave the structures before and after it. Those could stop at 0.05 eV/Å, so either may be a shelf and no true minimum. It's the highest point of a path of several stages, not all of which DFT followed.", "top_above_the_reactants_eV": {"rev-vdW-DF2": 1.75, "r²SCAN+rVV10": 1.62, "optB88-vdW": 1.56, "RPBE": 2.13, "range": "0.57 eV, 32% of their mean size (0.19 eV without RPBE)"}, "reaction_energy_eV": {"rev-vdW-DF2": 1.19, "r²SCAN+rVV10": 1.0, "optB88-vdW": 0.99, "RPBE": 1.6, "range": "0.61 eV, 51% of their mean size (0.20 eV without RPBE)", "signs": "agree"}, "rates": {"about": "By transition-state theory, at kT/h over the highest in free energy of the top and the two sides, with no tunnelling, diffusion or count of equivalent paths. Where two fragments meet, a constant is per site, and is to be multiplied by both coverages. The adsorbate's atoms vibrate harmonically on a rigid slab, with imaginary modes and those under 50 cm⁻¹ raised to that, which understates the entropy of what is loosely bound.", "°C": [200, 300, 400], "forward": {"rev-vdW-DF2_zero_point_change_to_the_top_eV": -0.08, "rev-vdW-DF2_prefactor_over_the_top_at_300_°C_per_s": "4.9e+12", "log10_rate_constant_per_s": {"rev-vdW-DF2": [-5.2, -2.0, 0.2], "r²SCAN+rVV10": [-3.8, -0.9, 1.2], "optB88-vdW": [-3.2, -0.4, 1.6], "RPBE": [-9.2, -5.4, -2.6], "range": [6.0, 5.0, 4.2], "range_without_RPBE": [2.0, 1.6, 1.4]}}, "backward": {"rev-vdW-DF2_zero_point_change_to_the_top_eV": -0.01, "rev-vdW-DF2_prefactor_over_the_top_at_300_°C_per_s": "2.8e+12", "log10_rate_constant_per_s": {"rev-vdW-DF2": [6.5, 7.6, 8.3], "r²SCAN+rVV10": [5.9, 7.0, 7.8], "optB88-vdW": [6.5, 7.5, 8.3], "RPBE": [6.9, 7.8, 8.5], "range": [1.0, 0.8, 0.7], "range_without_RPBE": [0.6, 0.6, 0.5]}}}, "in_rev-vdW-DF2": {"apart": {"Hf(cyclo[C(CH2)CHCHCHCH])*": "Hf to 4 Hf and 1 N; C to 1 Hf", "Hf*": "Hf to 4 Hf and 1 N", "cyclo[C(CH2)CHCHCHCH]*": "C to 1 Hf (×6)"}, "along_the_path": {"before": {"eV_against_the_top_on_the_structures_mesh": -0.84, "parting_Hf1–C6_Å": 2.43, "bonded": "Hf to 4 Hf and 1 N; C to 1 Hf (×5); C to 2 Hf"}, "top": {"eV_against_the_top_on_the_structures_mesh": 0.0, "parting_Hf1–C6_Å": 3.29, "bonded": "Hf to 4 Hf and 1 N; C to 1 Hf (×3)"}, "after": {"eV_against_the_top_on_the_structures_mesh": -0.48, "parting_Hf1–C6_Å": 3.98, "bonded": "Hf to 4 Hf and 1 N; C to 1 Hf (×6)"}}, "at_the_top": {"bonds_to_the_slab_Å": {"Hf1–N(s)": [2.08], "Hf1–Hf(s)": [3.05, 3.05, 3.07, 3.08], "C2–Hf(s)": [2.35], "C10–Hf(s)": [2.59], "C12–Hf(s)": [2.48]}, "own_bonds_Å": {"C2–C5": 1.47, "C5–C6": 1.42, "C6–C8": 1.42, "C8–C10": 1.43, "C5–C12": 1.44, "C10–C12": 1.43}, "bader_charge_e": -0.89, "bader_charges_e": {"Hf1": 0.34, "C2": -0.38, "C5": -0.05, "C6": -0.1, "C8": -0.15, "C10": -0.19, "C12": -0.24}, "work_function_eV": {"clean": 2.87, "with_it": 3.37}, "d_band_centre_of_the_bonded_atoms_when_clean_eV": 1.44, "moment_of_the_cell_μB": 1.2, "largest_move_of_a_slab_atom_Å": 0.23, "wavenumbers_cm-1": "29i 63 70 72 106 134 149 246 282 320 412 536 565 602 628 669 682 721 757 825 909 919 985 1005 1022 1038 1200 1218 1300 1337 1383 1388 1438 2920 2971 2984 3050 3068 3086", "structure_Å": "Hf1 0.00 0.00 1.99; C2 -4.23 -2.89 2.43; H3 -3.37 -3.39 2.90; H4 -5.15 -3.38 2.79; C5 -4.22 -1.44 2.67; C6 -3.09 -0.62 2.93; H7 -2.10 -1.04 3.17; C8 -3.44 0.74 2.81; H9 -2.81 1.60 3.05; C10 -4.85 0.81 2.56; H11 -5.46 1.70 2.69; C12 -5.33 -0.53 2.49; H13 -6.38 -0.82 2.53; Hf(s) -2.07 1.04 -0.02; Hf(s) -1.03 -2.01 -0.06; Hf(s) 1.01 2.09 -0.04; Hf(s) 2.04 -0.99 -0.06; N(s) -0.01 0.04 -0.09; Hf(s) -4.08 -3.01 0.09; Hf(s) -5.06 0.06 0.09"}}, "run_times": ["a search for a fragment's poses with the learned potential PET-MAD (93 atoms): 577 s on 16 vCPUs (AMD EPYC).", "a search for a step's saddles with the learned potential PET-MAD (93 atoms): 2,821 s on 16 vCPUs (Intel Xeon).", "rev-vdW-DF2 search for a saddle and its ends in our DFT code, with the learned potential PET-MAD choosing the steps (93 atoms): 1,503 s on 16 vCPUs (Intel Xeon).", "rev-vdW-DF2 relaxation of a slab in our DFT code (80 atoms): 41 s on 16 vCPUs (AMD EPYC).", "rev-vdW-DF2 single point on a slab in our DFT code, with a search for lower electronic states, 3 runs (80 to 93 atoms): 50 to 674 s each on 16 vCPUs (AMD EPYC, Intel Xeon).", "r²SCAN+rVV10 single point on a slab in our DFT code, with a search for lower electronic states, 2 runs (80 to 93 atoms): 185 to 1,001 s each on 16 vCPUs (AMD EPYC).", "optB88-vdW single point on a slab in our DFT code, with a search for lower electronic states, 2 runs (80 to 93 atoms): 68 to 654 s each on 16 vCPUs (AMD EPYC, Intel Xeon).", "RPBE single point on a slab in our DFT code, with a search for lower electronic states, 2 runs (80 to 93 atoms): 60 to 340 s each on 16 vCPUs (AMD EPYC).", "searches for saddles and their ends with a learned potential, and not DFT (93 atoms): 14 s on one shared H100.", "rev-vdW-DF2 force constants of an adsorbate by finite differences in our DFT code, 3 runs (93 atoms): 1,113 to 2,433 s each on 16 vCPUs (AMD EPYC, Intel Xeon)."]}